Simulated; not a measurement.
{"film": "amorphous In–Ga–Zn oxide (In:Ga:Zn = 3:2:1)", "defect": "one Cl in place of an O", "series": "Cl atoms in place of O in amorphous In–Ga–Zn oxide (In:Ga:Zn = 3:2:1), from site to site", "method": "Plane-wave PAW DFT in our DFT code, at the one k-point (¼, ¼, ¼) and at the film's own fixed lattice. r²SCAN found the structures, with the middle of a smooth cutoff at 330 eV in the searches and then at 540 eV. HSE06, DD-PBE0 and HISS are single points at those structures, at 510 eV. DD-PBE0 has 1/ε∞ = 0.267 of exact exchange, by the film's calculated ε∞, and HISS is a double range-separated hybrid. An even number of electrons was relaxed without spin, and then tested for a lower magnetic state in r²SCAN, but not in the hybrids. \"HSE06, relaxed\" is no single point, but has each structure converged again in HSE06. At each charge DFT relaxed starting structures about the site. Where a first round of those gave a form of the wanted sort, with an even number of electrons, a learned potential proposed more. The lowest form of that sort was taken, which needn't be the lowest in the cell. Where hops were searched, it then settled, step by step, into any lower minimum that it reaches with its charge kept, either over less than 0.2 eV or, if that minimum is no hop away, by a way no higher than its lowest hop. The film wasn't annealed about it. At +1 it's the ion Cl⁻ at the chosen O's site, or within 2.5 Å of it. At −1, r²SCAN searched for a form that traps two further electrons on metals, of which one lies within 4.2 Å of that site or of the ion. Where there is none, or the level (+1/−1) lies over the conduction edge, it's a shallow donor as far as this search shows, and any such trap is at most metastable. Its starts had the ion at or beside its site, so that form and level are for an ion that has had no time to diffuse away. Parting into a neutral vacancy and a distant ion is often lower, and is estimated apart, where both were calculated. That adds the vacancy's formation energy to that of the added ion that is its cell's lowest in r²SCAN, with no interaction or barrier. Charge 0 wasn't searched, since all three traps of one electron that we tested gave it to the band in a larger cell. A formation energy has the Fermi level at the same method's conduction edge, counts Cl from ½Cl₂ and O from ½O₂ at rest, and has Kumagai and Oba's correction for a charge's images. A level (q/q′) is the Fermi level at which those charges' lowest forms tie. Unless they say otherwise, levels are counted from the same method's conduction edge in the perfect cell, with its atoms at rest, so a positive one is in the band. The valence edge is that cell's highest filled level, and a level under it means that the holes would rather be in the band. Two charges' forms may lie at different places, and what is calculated from both then includes the energy of that move. The edges are from a 2×2×2 mesh through Γ. Electrons that spread over more than a quarter of the atoms are the band's, and give no value. Atoms' charges and spins, lengths and harmonic wavenumbers are r²SCAN's, the last with all but the defect's own atoms held. A free energy adds the ideal gases, those atoms' modes and an O₂'s spin states, less the chosen O's three modes for each O of the film that those atoms include or replace, and no other change in the film's vibrations or edges. To see whether the glass itself had relaxed, each of r²SCAN's forms was undone and relaxed, which can miss a gain. A form one hop away wasn't, and may include one. It's the end of a hop that was recorded, and others may end lower. In, Ga and Zn count as bonded to O, F or N within 2.65, 2.35 and 2.5 Å, and to Cl within 0.35 more. Two anions are bonded within 2.1 Å, or 2.3 with Cl. A metal's count of O leaves out an added O₂. Its bond to O is broken or made if it passes that length by 0.15 Å on both sides. Coordinates are in Å from the middle of the defect's anions, or from the O that has most of a lone hole, as are a form's distances to the chosen site and to other forms. The film's change leaves out any atom that is added or taken out, with its bonds.", "film's_making": "The film is modelled by 8 cubic, periodic and stoichiometric cells of 174 atoms, with no surface and no hydrogen of their own. A learned potential cooled each from a melt, at 10 K/ps from 1,900 to 700 K, at no pressure. r²SCAN relaxed the cells to zero pressure, though a cube keeps a shear stress of about 1 GPa, and aged them: it put a vacancy (neutral, and +2) or a proton at each O, or a hydride beside each metal atom, relaxed, undid that and relaxed again, and kept any form that was over 0.04 eV lower with no O–O or metal–metal bond. A wider search can still find lower ones. A sputtered or ALD film isn't made so, and its structure may differ.", "known_errors": "At 30 sites of ten such defects in three compositions, r²SCAN's search was repeated with up to twice the starts and other random shakes. Of their 55 forms, 51 kept their energy within 0.05 eV. The other four differed by 0.3 to 0.5 eV (20 to 35% of r²SCAN's mean gap), two each way, so a search can miss a lower form. The two that fell were among the five traps beside F or Cl, so the level (+1/−1) may well be too high, there by 0.15 eV. In cells four times as large, relaxed again in r²SCAN at the lower cutoff and with no new search, 55 formation energies moved by 0.13 eV, and 39 levels by 0.12 (root mean squares; both about 9% of that gap). Those of charged added O, of two holes and of two trapped electrons moved by up to 0.5. At the same structures, 16 r²SCAN levels differed in VASP by 0.04 eV, and 47 formation energies by 0.08 (root mean squares; 3 and 6% of that gap). At 15 sites this defect's formation energy at +1 was higher there, by 0.13 eV (9%) on average, for a reason that we haven't traced. From each method's conduction edge, 27 two-electron levels of added O, and of N, F or Cl in an O's place, lay on average 0.60 eV higher in r²SCAN than in the RPA with G₀W₀'s edge, and 0.42 higher in HSE06 (20 and 14% of G₀W₀'s gap). DD-PBE0's and HISS's differed from the RPA's by 2 and 4% of it (root mean squares).", "lab_check": "No energy or level of this defect in an amorphous film was compared with a measurement, so those and their trends with composition are unchecked. In crystals, the enthalpies of making ZnCl₂, GaCl₃ and InCl₃ from their metals' oxides and Cl₂, with O₂ given off, were compared with measured ones, at 298 K and with r²SCAN's harmonic modes. HSE06's were 0.06 eV off for each Cl (a root mean square; 25% of these small enthalpies), within our bar of 0.2 eV, r²SCAN's 28%, DD-PBE0's 24% and HISS's 9%. HSE06's changes between metals were off by 12% of the measured changes, within our bar of 50%. None has dispersion, which would lower these open crystals, so errors may cancel there. HSE06's gap of amorphous InGaZnO₄ is 21% under measured ones, and DD-PBE0's and HISS's are 8 to 9% over.", "cell": {"atoms": "In36 Ga24 Zn12 O102", "side_Å": 13.08, "film's_density_g/cm³": 6.15}, "site": "cell 8, site 126 (InGa2), an O that was chosen at random, apart from its cell's others", "that_O_in_the_perfect_film": {"its_metals_(and_how_many_O_each_has)": "Ga at 1.86 Å (4 O), Ga at 1.95 Å (5 O), In at 2.15 Å (6 O)", "Bader_charge_e": -1.3, "electron's_potential_energy_over_the_mean_at_O_eV": -0.34, "atoms_within_3.5_Å_of_it_xyz": "O 0.00 0.00 0.00; Ga 0.01 0.73 -1.71; Ga -1.29 0.31 1.43; In 1.14 -1.71 0.63; O -0.58 -1.63 2.16; O -1.86 1.96 0.72; O -1.26 -0.17 -2.68; O 2.73 -1.21 -0.76; O 2.08 -0.56 2.23; Ga 2.37 1.25 1.68; O -2.94 -0.48 1.07; O 0.88 2.20 2.16; O 2.66 1.80 -0.02; O 1.54 0.40 -2.88; O -0.04 2.39 -2.50"}, "cell's_gap_eV": {"r²SCAN": 1.42, "HSE06": 2.54, "DD-PBE0": 3.39, "HISS": 3.45, "HSE06, relaxed": 2.6}, "calculated_static_permittivity_in_the_correction": 14.0, "charges": [{"charge": "+1", "starting_structures": "35", "it_is": "a chloride ion", "its_anions": [{"atom": "Cl", "its_metals_(and_how_many_O_each_has)": "Ga at 2.35 Å (4 O), In at 2.48 Å (5 O)", "Bader_charge_e": -0.6}], "from_the_chosen_site_Å": 0.28, "film's_change": {"furthest_move": "Ga by 1.95 Å", "move_over_0.5_Å": "1 Ga, 2 Zn, 1 In and 3 O", "bonds_broken": "2 In–O and 3 Zn–O", "bonds_made": "1 In–O, 1 Ga–O and 2 Zn–O"}, "atoms_within_3.5_Å_xyz": "Cl 0.00 0.00 0.00; Ga -1.38 0.30 1.87; In 1.43 -1.81 0.90; O -1.85 1.94 1.13; O -0.41 -1.66 2.46; O -0.95 -0.04 -2.89; O 2.97 -1.30 -0.52; O -2.99 -0.48 1.43; O 2.90 1.66 0.29; O 1.03 2.16 2.36; O 2.30 -0.60 2.48; Ga 2.55 1.23 1.99; O 1.94 0.40 -2.85", "its_own_atoms'_wavenumbers_cm⁻¹": [263, 242, 108], "formation_energy_eV": {"r²SCAN": 0.82, "HSE06": 0.99, "DD-PBE0": 1.3, "HISS": 1.11, "HSE06, relaxed": 1.03}, "of_which_the_images'_correction_in_r²SCAN_eV": 0.08, "to_add_for_a_free_energy_eV": {"against": "1 bar of Cl₂ and 0.2 bar of O₂"}}, {"charge": "−1", "starting_structures": "45, of which 29 shared their charge with a band, or had no bond to hold it", "it_is": "a chloride ion, with two electrons trapped near it", "its_anions": [{"atom": "Cl", "its_metals_(and_how_many_O_each_has)": "Ga at 2.33 Å (2 O), In at 2.52 Å (5 O)", "Bader_charge_e": -0.63}], "trapped_electrons": {"of_the_highest_filled_level": "Ga with 2 O has 24% (and gains 0.89 e), Zn with 3 O has 18% (and gains 0.34 e)", "closest_of_those_metals": "Ga–Zn at 2.38 Å, against 5.48 in the perfect film"}, "from_the_chosen_site_Å": 0.69, "film's_change": {"furthest_move": "Ga by 2.15 Å", "move_over_0.5_Å": "2 Ga, 2 Zn, 6 O and 1 In", "bonds_broken": "2 In–O, 4 Ga–O and 3 Zn–O", "bonds_made": "2 In–O, 2 Ga–O and 3 Zn–O"}, "atoms_within_3.5_Å_xyz": "Cl 0.00 0.00 0.00; Ga 0.04 2.26 0.57; In 1.67 -1.54 1.08; O -0.69 0.34 -2.89; O -0.02 -1.55 2.60; O -1.62 2.29 1.35; O -0.80 -2.42 -1.88; O 3.21 -0.95 -0.37", "its_own_atoms'_wavenumbers_cm⁻¹": [259, 197, 109], "trapped_electrons'_Kohn–Sham_level_from_the_conduction_edge_eV": {"r²SCAN": -0.21, "HSE06": -0.84, "DD-PBE0": -1.64, "HISS": -1.43, "HSE06, relaxed": -0.94}, "formation_energy_eV": {"r²SCAN": 3.61, "HSE06": 3.49, "DD-PBE0": 3.08, "HISS": 3.05, "HSE06, relaxed": 3.45}, "of_which_the_images'_correction_in_r²SCAN_eV": 0.11, "to_add_for_a_free_energy_eV": {"against": "1 bar of Cl₂ and 0.2 bar of O₂"}}], "between_the_charges'_forms_in_r²SCAN_Å": {"+1 and −1": 0.5}, "levels_from_the_conduction_edge_eV": {"(+1/−1)": {"r²SCAN": 1.4, "HSE06": 1.25, "DD-PBE0": 0.89, "HISS": 0.97, "HSE06, relaxed": 1.21}}, "stablest_of_these_charges_at_the_conduction_edge,_before_any_hop": {"r²SCAN": "+1", "HSE06": "+1", "DD-PBE0": "+1", "HISS": "+1", "HSE06, relaxed": "+1"}, "those_methods_agree_on_it": true, "formation_energy_of_this_site's_bare_vacancy,_before_any_settling_elsewhere,_by_charge_eV": {"+2": {"r²SCAN": 3.38, "HSE06": 3.45, "DD-PBE0": 4.17, "HISS": 4.18, "HSE06, relaxed": 3.52}, "0": {"r²SCAN": 4.25, "HSE06": 4.08, "DD-PBE0": 4.11, "HISS": 4.46, "HSE06, relaxed": 4.05}}, "energy_of_filling_it_from_½Cl₂,_with_electrons_at_the_conduction_edge_eV": {"from charge 0 to +1": {"r²SCAN": -3.43, "HSE06": -3.09, "DD-PBE0": -2.81, "HISS": -3.34, "HSE06, relaxed": -3.02}, "from charge +2 to +1": {"r²SCAN": -2.56, "HSE06": -2.46, "DD-PBE0": -2.87, "HISS": -3.07, "HSE06, relaxed": -2.49}}, "if_it_parts_into_that_vacancy_and_a_distant_ion": {"added_ions_compared_in_this_cell": 1, "formation_energy_of_the_lowest_at_−1_eV": {"r²SCAN": -1.08, "HSE06": -0.97, "DD-PBE0": -1.39, "HISS": -1.58, "HSE06, relaxed": -1.04}, "its_sum_with_the_neutral_vacancy's_eV": {"r²SCAN": 3.17, "HSE06": 3.1, "DD-PBE0": 2.72, "HISS": 2.87, "HSE06, relaxed": 3.01}, "that_sum_over_the_searched_form_at_−1_eV": {"r²SCAN": -0.45, "HSE06": -0.39, "DD-PBE0": -0.36, "HISS": -0.18, "HSE06, relaxed": -0.43}, "level_(+1/−1)_with_that_sum,_from_the_conduction_edge_eV": {"r²SCAN": 1.17, "HSE06": 1.06, "DD-PBE0": 0.71, "HISS": 0.88, "HSE06, relaxed": 0.99}}, "notes": ["At charge +1, this is the form into which it settled while its hops were searched, 0.09 eV under the first search's lowest in r²SCAN. ", "At charge +1, the film doesn't go back once the defect is undone, but in r²SCAN stays 0.50 eV over where it began.", "At charge −1, in r²SCAN, the highest filled level lies over the conduction edge or within 0.3 eV of it, so in a larger cell the band may take its electrons.", "At charge −1, the film doesn't go back once the defect is undone, but in r²SCAN stays 0.97 eV over where it began.", "In r²SCAN, HSE06, DD-PBE0, HISS and relaxed HSE06 it's a shallow donor here, unless the ion can leave its site behind, and this form at −1 is at most metastable."], "note_on_the_runs": "A run of rough relaxations has up to four, with the time of all and the steps of the longest.", "run_times": ["rough r²SCAN relaxations of a search, in our DFT code, 47 runs (174 atoms): 164 to 1,946 s each on 4 vCPUs (AMD EPYC, AMD EPYC 9755, Intel Xeon).", "relaxations with a learned potential, and not DFT (174 atoms): 7 s on one shared H100.", "r²SCAN relaxation and single point, in our DFT code, 7 runs (174 atoms): 205 to 725 s each on 8 vCPUs (AMD EPYC, AMD EPYC 9755, Intel Xeon).", "single points in HSE06, DD-PBE0, HISS, with the search for lower states, in our DFT code, 4 runs (174 atoms): 42 to 48 s each on one H100.", "HSE06 relaxation and single point, in our DFT code, 4 runs (174 atoms): 23 to 28 s each on one H100.", "r²SCAN force constants by finite differences, in our DFT code, 4 runs (174 atoms): 259 to 468 s each on 8 vCPUs (AMD EPYC, AMD EPYC 9755, Intel Xeon).", "the molecule Cl₂ in each method, with its modes, in our DFT code (2 atoms): 168 s on 8 vCPUs (AMD EPYC).", "the molecule O₂ in each method, in our DFT code (2 atoms): 291 s on 8 vCPUs (AMD EPYC).", "single points in r²SCAN, HSE06, DD-PBE0, HISS, with the search for lower states, in our DFT code (174 atoms): 135 s on one H100.", "single points in HSE06, with the search for lower states, in our DFT code (174 atoms): 41 s on one H100."]}